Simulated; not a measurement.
{"formula": "Ni2TiGa", "space_group": "Fm-3m", "property": "pair of antisites", "of": {"defect": "Ga and Ni on each other's sites", "charge": 0}, "method": {"name": "r²SCAN supercell, relaxed in a fixed cell", "program": "dft", "known_error": "It wasn't checked against measurement; in our tests larger cells changed it by up to 0.52 eV, and may change it by more where the two atoms aren't neighbours or leave their sites."}, "notes": ["Two nearby atoms of unlike elements, from among Ga, Ni and Ti, were exchanged in a supercell of 64 atoms that repeats every 10.1 Å, and all atoms were relaxed in the fixed cell."], "structure": {"cell": {"a": 5.833}, "sites": [["Ni", "8c", 0.25, 0.25, 0.25], ["Ti", "4a", 0, 0, 0], ["Ga", "4b", 0.5, 0.5, 0.5]], "relaxed_in": "r²SCAN", "starting_structure": "a measured one from the Crystallography Open Database"}, "values": {"energy_to_exchange_two_nearby_atoms_eV": 1.61}, "ground_state": {"method": "r²SCAN", "program": "dft", "energy_above_hull_meV_per_atom": 0, "magnetic_order": "none"}, "notes_on_the_results": {"notes": ["The cheapest pair is Ga–Ni (2.53 Å), whose exchange takes 1.61 eV.", "The mean distance to the atoms that were nearest to each site goes from 2.53 to 2.53 Å with Ni on Ga's site (7 Ni and 1 Ga, which end at 2.39 to 2.55 Å) and from 2.53 to 2.62 Å with Ga on Ni's site (4 Ti, 1 Ni and 3 Ga, which end at 2.39 to 2.79 Å).", "A learned potential (PET-OMat) gave DFT its first guesses, and found no other low minimum by pushing the atoms around this pair, leaving aside any in which it goes back. Also relaxed: Ga–Ti (2.92 Å), 0.23 eV higher; Ni–Ti (2.53 Å), 0.28 eV higher. That comparison is only on the relaxation's coarser k-points."]}, "run_times": {"this_property": ["The learned potential PET-OMat, relaxations of a supercell with an antisite pair (64 atoms, 3 defect positions): 18 s on 16 vCPUs (Intel Xeon).", "r²SCAN relaxation in a fixed cell, 4 runs (64 atoms, 3×3×3 k-mesh): from 53 s (5 steps) to 65 s (8 steps) on 16 vCPUs (AMD EPYC), summing to 3.9 min.", "r²SCAN single point, 6 runs (64 atoms): from 56 s (3×3×3 k-mesh, spin-polarised) to 1.9 min (6×6×6 k-mesh) on 16 vCPUs (AMD EPYC), summing to 8.2 min.", "r²SCAN single point, 2 runs (4 atoms): 5 s (432 k-points) and 8 s (3,456 k-points) on 4 vCPUs (AMD EPYC).", "Together these used 3.3 vCPU-hours.", "Its runs, timed or not, include those on the perfect crystal."]}}